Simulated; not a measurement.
{"formula": "ScHf3C2S2", "space_group": "P3m1", "property": "relaxed structure and formation energy", "method": {"name": "r²SCAN", "program": "dft", "known_error": "On compounds other than oxides and halides in our tests, it missed measured formation enthalpies by 0.06 eV per atom and volumes by 1.6% on average. Its competing phases and elements may have used any of our builds. Put on one zero, their energies agreed within 0.13 meV per atom in nine of ten, but about one magnetic run in fifty ended in another state."}, "notes": ["A learned potential took the relaxation's first steps, and DFT finished it. No distortion of lower symmetry was looked for, except any that an order of spins or orbitals brings, so the crystal may be unstable against one.", "The values with spin–orbit coupling rest on a further run, with no atom moved. All the others leave it out.", "The hull is built from a list of measured and predicted phases of these elements, in the same method. Most of those were relaxed by a learned potential and then loosely by DFT, which in a few left the potential's cell as it was.", "In our tests the cohesive energies of 22 transition metals missed by 0.4 eV per atom on average, and a compound carries its elements' errors in proportion.", "The states at the Fermi level are averaged over about 0.1 eV.", "A label such as Hf1 counts that element's sites, in the structure's order.", "Our list of phases has no other structure of this formula, so none was compared."], "values": {"formation_energy_eV_per_atom": -1.51, "energy_above_hull_meV_per_atom": 42, "cohesive_energy_eV_per_atom": 7.04, "band_gap_eV": 0.0, "states_at_fermi_level_per_eV_per_atom": 0.34, "unenhanced_sommerfeld_coefficient_mJ_per_K2_per_mol_of_atoms": 0.8, "density_g_per_cm3": 9.27, "volume_Å3_per_atom": 14.96, "magnetic_order": "none", "formation_energy_with_spin_orbit_eV_per_atom": -1.508, "band_gap_with_spin_orbit_eV": 0.0, "states_at_fermi_level_with_spin_orbit_per_eV_per_atom": 0.33, "dimensions_of_bonding": 3, "is_polar": true, "nearest_neighbours_Å": {"Hf–C": 2.27, "Sc–C": 2.33, "Hf–S": 2.64}, "neighbours": {"Sc": "3 C at 2.33 Å, 3 S at 2.67 Å, 4 Hf (3 at 3.11 and 1 at 3.58 Å) and 6 Sc at 3.39 Å [ScC₃S₃ octahedron, angles 79 to 93°]", "Hf1": "3 C at 2.30 Å, 3 S at 2.64 Å, 9 Hf (3 at 3.10 and 6 at 3.39 Å) and 1 Sc at 3.58 Å [HfC₃S₃ octahedron, angles 80 to 95°]", "Hf2": "3 C at 2.29 Å, 3 S at 2.66 Å and 10 Hf (3 at 3.10, 6 at 3.39 and 1 at 3.63 Å) [HfC₃S₃ octahedron, angles 79 to 95°]", "Hf3": "3 C at 2.27 Å, 3 S at 2.67 Å, 3 Sc at 3.11 Å and 7 Hf (6 at 3.39 and 1 at 3.63 Å) [HfC₃S₃ octahedron, angles 79 to 96°]", "C1": "6 Hf (3 at 2.29 and 3 at 2.30 Å)", "C2": "3 Hf at 2.27 Å and 3 Sc at 2.33 Å", "S1": "6 Hf (3 at 2.66 and 3 at 2.67 Å)", "S2": "3 Hf at 2.64 Å and 3 Sc at 2.67 Å"}, "lowest_mixture_of_other_formulas": [{"formula": "Hf3C2S", "space_group": "P6_3/mmc", "share_of_atoms": 0.75, "formation_energy_eV_per_atom": -1.362, "structure_is_from": "OQMD"}, {"formula": "ScS", "space_group": "P6_3/mmc", "share_of_atoms": 0.25, "formation_energy_eV_per_atom": -2.123, "structure_is_by_analogy": true}], "energy_above_that_mixture_meV_per_atom": 42}, "structure": {"cell": {"a": 3.391, "c": 12.023}, "sites": [["Sc", "1a", 0, 0, 0], ["Hf", "1a", 0, 0, 0.298], ["Hf", "1b", "1/3", "2/3", 0.4975], ["Hf", "1b", "1/3", "2/3", 0.7991], ["C", "1c", "2/3", "1/3", 0.398], ["C", "1c", "2/3", "1/3", 0.8951], ["S", "1a", 0, 0, 0.6477], ["S", "1b", "1/3", "2/3", 0.1511]], "relaxed_in": "r²SCAN", "before_relaxation": {"source": "a calculated one from the Open Quantum Materials Database", "space_group": "P3m1", "cell": {"a": 3.391, "c": 12.043}, "sites": [["Sc", "1a", 0, 0, 0], ["Hf", "1a", 0, 0, 0.297], ["Hf", "1b", "1/3", "2/3", 0.4977], ["Hf", "1b", "1/3", "2/3", 0.799], ["C", "1c", "2/3", "1/3", 0.3981], ["C", "1c", "2/3", "1/3", 0.8954], ["S", "1a", 0, 0, 0.6483], ["S", "1b", "1/3", "2/3", 0.1502]]}}, "notes_on_the_results": {"notes": ["Through its 3 C and 3 S, Sc shares a face with 1 Hf, edges with 6 Sc and 3 Hf, and corners with 9 Hf. Through its 3 C and 3 S, Hf1 shares a face with 1 Sc, edges with 9 Hf, and corners with 6 Sc and 3 Hf (Hf–C–Hf 180°). Through its 3 C and 3 S, Hf2 shares a face with 1 Hf, edges with 9 Hf, and corners with 9 Hf (Hf–C/S–Hf 137 to 180°). Through its 3 C and 3 S, Hf3 shares a face with 1 Hf, edges with 3 Sc and 6 Hf, and corners with 3 Sc and 6 Hf (Hf–S–Hf 137°).", "The formation energy is relative to hcp Sc (ferromagnetic in r²SCAN, unlike the real metal; the moments lower that metal by about 40 meV per Sc atom), hcp Hf, graphite and orthorhombic S₈.", "No lower state came from starting with parallel spins."]}, "run_times": {"relaxation_and_ground_state": ["The learned potential PET-MAD, first guess at the structure, which DFT may not use (8 atoms): 12 s on 4 vCPUs (AMD EPYC).", "r²SCAN single point, 5 runs (8 atoms): from 13 s (324 k-points, light settings) to 30 s (900 k-points) on 4 vCPUs (Intel Xeon), summing to 1.8 min.", "r²SCAN relaxation (8 atoms, 363 k-points, 5 steps): 34 s on 4 vCPUs (Intel Xeon).", "r²SCAN single point with band energies (8 atoms, 576 k-points, bands at 246 k-points): 8 s on 16 vCPUs (AMD EPYC).", "r²SCAN single point with density of states (8 atoms, 225 k-points, 1,800-point k-mesh for the density of states): 29 s on 4 vCPUs (Intel Xeon).", "r²SCAN+SOC single point with density of states (8 atoms, 225 k-points, 1,800-point k-mesh for the density of states): 25 s on 16 vCPUs (AMD EPYC).", "Together these used 21 vCPU-minutes."]}}